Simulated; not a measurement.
{"formula": "Ta4Nb3V", "space_group": "P4/mmm", "property": "orbital make-up of the electronic states", "method": {"name": "r²SCAN, with Löwdin's projections of the states", "program": "our DFT code", "known_error": "In our tests on 61 crystals, our DFT code and VASP agreed within 0.05 eV on a centre and 1 point on a share nine times in ten, but another choice of orbitals often changes a share by 10 to 60% of itself, and typically moves a centre by 0.1 eV, or by 0.3 for an early metal's d and 0.7 for a metal's p."}, "notes": ["Our DFT code projects the states on free atoms' orbitals, made orthogonal by Löwdin's method, and our own script averages over energy, so counts and shares are approximate.", "A shell's centre is the mean energy of the middle 80% of its filled states, over all its element's atoms, and its marks are the means around their 10% and 90% points. Its count includes its share of the bonds, so a formally empty shell has one too.", "Energies are from the Fermi level, and states are counted down to −17 eV. A shell may have gaps between its marks, so its centre is a mean and needn't be a level. Weight in a distant band can pull a mark far out, and the centre too.", "Densities of states are of both spins, and are converged to about 5%, except beside narrow peaks and in dips. Those at the Fermi level are averaged over about 0.1 eV, so beside a steep edge they take in its tail.", "The rest of the states lies in shells that aren't named, such as most elements' outer s, or in no orbital, as between the atoms. Most metals' empty p shells aren't projected on, so their neighbours' counts and shares take in part of that weight.", "These states are calculated without spin–orbit coupling, which would split Ta 5d.", "The remaining notes are on the crystal's structure and ground state.", "r²SCAN can give a metal moments that are too large, or that the real one lacks, and can choose the wrong order."], "values": {"filled_shells": {"Ta 5d": {"electrons_per_atom": 4.0, "centre_eV": -1.74, "lower_mark_eV": -3.5, "upper_mark_eV": -0.3}, "Nb 4d": {"electrons_per_atom": 4.3, "centre_eV": -1.73, "lower_mark_eV": -3.6, "upper_mark_eV": -0.3}, "V 3d": {"electrons_per_atom": 3.8, "centre_eV": -1.57, "lower_mark_eV": -3.2, "upper_mark_eV": -0.4}}, "states_at_the_fermi_level_per_eV_per_atom": 1.19, "mean_states_per_eV_per_atom_in_ranges_from_the_fermi_level": {"−1.5 to 0 eV": 1.46, "−0.3 to 0 eV": 1.41, "0 to 0.3 eV": 1.09, "0 to 1.5 eV": 0.66}, "shares_at_the_fermi_level_percent": {"Ta 5d": 40, "Nb 4d": 34, "V 3d": 11, "the rest": 15}, "states_at_the_fermi_level_per_eV_per_atom_of_its_element": {"Ta 5d": 0.96, "Nb 4d": 1.07, "V 3d": 1.02}}, "structure": {"cell": {"a": 3.284, "c": 13.046}, "sites": [["Ta", "2g", 0, 0, 0.1283], ["Ta", "2g", 0, 0, 0.3827], ["Nb", "1c", 0.5, 0.5, 0], ["Nb", "2h", 0.5, 0.5, 0.2549], ["V", "1d", 0.5, 0.5, 0.5]], "relaxed_in": "r²SCAN", "starting_structure": "a calculated one from the Alexandria database"}, "ground_state": {"method": "r²SCAN", "program": "our DFT code", "energy_above_hull_meV_per_atom": 36, "magnetic_order": "antiferromagnetic"}, "notes_on_the_results": {"notes": ["Within 1.5 eV of the Fermi level the density of states, per eV and atom and averaged over about 0.1 eV, is highest (1.85) at −1.45 eV. It stays above half of that from −1.83 to +0.38 eV, which reaches beyond those 1.5 eV. Within 1.5 eV of the Fermi level it is lowest (0.32) at +1.15 eV."]}, "run_times": {"this_property": ["Our DFT code, r²SCAN single point with density of states (16 atoms, 192 k-points, 980-point k-mesh for the density of states, spin-polarised): 48 s on 16 vCPUs (AMD EPYC)."]}}